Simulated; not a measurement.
{"defect": "a dangling bond on Si, backed by two Si and one Ge (a centre of the Pb family)", "passivant": "NH₂", "place": "0.9 Å into the Si₀.₇₅Ge₀.₂₅ from interface 1, strained Si₀.₇₅Ge₀.₂₅(001) under SiO₂", "stack": "SiO₂ on strained Si₀.₇₅Ge₀.₂₅(001)", "series": ["one dangling bond's passivants (at H106, a dangling bond on Si, backed by two Si and one Ge (a centre of the Pb family)) in a stack of SiO₂ on strained Si₀.₇₅Ge₀.₂₅(001), by the passivant", "NH₂ on the dangling bonds in a stack of SiO₂ on strained Si₀.₇₅Ge₀.₂₅(001)", "NH₂, at the dangling bond that H106 leaves in a stack of SiO₂ on Si(001) (model 3), and in stacks of the same bonding, by the channel's share of Ge"], "model": "The clean cell has 208 atoms and is 10.9 × 10.9 Å in the plane. It repeats 18 Å of Si₀.₇₅Ge₀.₂₅ and 12 Å of amorphous SiO₂, with no vacuum. In the plane the Si₀.₇₅Ge₀.₂₅ has r²SCAN's lattice constant of Si (a = 5.444 Å). The alloy is ordered, but its atoms that bond to the film's anions are all Si, and so are those that bear H. Its band edges are those of a 16-atom cell of another order, which in r²SCAN lay within 0.06 eV (about 10% of the gap) of the mean of six random 64-atom ones. The film is one small, fully bonded network of about 2.2 g/cm³, which stands in for the glass. The channel's atoms with one, two and three bonds to O number 2, 5 and 2 at interface 1, and 2, 5 and 0 at interface 2. The cell has the bonds of a model of SiO₂ on Si(001). That is one of 48 networks that were annealed by switching bonds under a model of springs, with six H atoms on chosen sorts of site. The learned potential PET-MAD relaxed the lowest, and r²SCAN chose among eight for a low energy, a clean gap, a small field in the channel and a usual density. The cell was aged until 47 anneals and pushes with PET-MAD proposed nothing that r²SCAN put 0.01 eV lower. r²SCAN then relaxed its atoms and its period. A real interface has many local structures, and this is only one. The disorder of so small a cell leaves a built-in field of about 0.5 V/nm in the film, in HSE06, which shifts its levels with depth. The alloy's order has two planes of pure Si and two of half Ge in turn, which a trend with depth will follow. The three planes beside interface 2 have no Ge.", "method": "Plane-wave PAW DFT in our DFT code, with waves that fade out about a cutoff of 510 eV and end at 561, the one k-point (¼, ¼, ¼) and 0.01 eV of Gaussian smearing. The meta-GGA r²SCAN and the screened hybrid HSE06 each relaxed all the atoms, at a fixed lattice. The learned potential PET-MAD, which knows no charge, relaxed 10 starts of the bare defect and 62 with the passivant, and proposed their forms. Rough neutral single points, and then the relaxed states' orbitals, suggested which charges could be stable with the Fermi level between about -1.6 and 2.5 eV on HSE06's scale below. No charge past ±4 was tried, nor past ±2 in a cell that differs from the clean one only by an O atom or an added H. r²SCAN relaxed the likeliest forms, and any that were built by rule, with the charge +1, 0 or −1 when bare and +2, +1 or 0 with the passivant. In each charge that the passivated one held, it also relaxed any new form among the lowest two that another learned potential found from those forms and 32 or more distortions. For the passivated defect that search had two rounds, whose starts and forms are counted together, repeats included. The second had more and other distortions, and handed up to twice as many forms to r²SCAN. HSE06 relaxed the lowest of them, and further starts. Each charge's lowest state was then solved again with a free spin and a search for lower electronic states. A charge counts only if it stays at the defect, and its periodic images are removed by this study's own solution of Komsa and Pasquarello's model for layered dielectrics. The single points are only of the charges that HSE06 holds. So small a cell can't show a shallow level. A layer's band edges are calculated apart, in the same functional on a k-mesh, and lined up by the potential at its inner atoms. They are the bulk material's, and lack a thin layer's confinement, though a monolayer's are those of the lone sheet. A crystal's have r²SCAN's shift from spin–orbit coupling, which nothing else has, and a glass's lie in the tails of its bands. No energy has vibrations or temperature.", "known_errors": "Against 10 measured activation energies of H₂'s reaction with dangling bonds and of the H's loss, with zero-point terms, HSE06 was 0.35 eV off on average (16% of their size). That missed our marks, but beat predicting no change between like cases. The others' mean misses were: HISS 0.36 eV (17%), r²SCAN 0.39 eV (18%). At the Si and Ge of a channel, its barriers counted from H₂ in the gas were on average 0.33 eV too low (21%), and its energies to free an H atom 0.48 eV too high (18%). Some of the measured barriers count from H₂ dissolved in the oxide, which could move that first error by 0.1 eV (6%) either way. Those are all in Si, SiGe, SiC or SiO₂, and no other material's, passivant's or step's energy was checked. r²SCAN's anharmonic X–H stretches were on average 2.6% from 12 measured ones, some of them on free surfaces. That failed our check, as it did no better between like cases than predicting no change. Against 10 measured levels of dangling bonds at Si and SiC under SiO₂, HSE06 was 0.58 eV off on average (28% of the gap). That failed our check, as it did no better between like cases than predicting no change. On Si its +1/0 levels were on average 0.31 eV too low (28%), and its 0/−1 levels 0.13 eV too high (12%). On SiC those of a C adatom over a second-layer C, which may not be the measured centre, were 2.01 eV too high (62%). Against 46 measured levels of main-group defects in bulk crystals, placed in the middle of such stacks' channels, HSE06 gave a value for 43, and was 0.13 eV off on average (7% of the gap). That missed our marks, but beat predicting no change between like cases. Against 24 measured levels of transition metals placed likewise, HSE06 was 0.18 eV off on average (13% of the gap). That passed our check. Against 9 measured levels in insulators, which are less surely assigned, HSE06 gave a value for 7, and was 0.54 eV off on average (8% of the insulator's calculated gap), mostly too low. That missed our marks, but beat predicting no change between like cases. Against 36 measured valence offsets at insulators, HSE06 was 0.73 eV off on average (36% of their size), mostly too low. That missed our marks, but beat predicting no change between like cases. HSE06's isotropic hyperfine couplings were a median of 22% from 9 measured ones. That missed our marks, but beat predicting no change between like cases. A 4×4 k-mesh moved r²SCAN's formation energies of seven defects by up to 0.03 eV (about 1%) in a stack on Si that is 12 Å wide, and a Si vacancy's by 0.18 eV (about 5%) in one of 11 Å. The search for forms had one round unless the method says two, and it can miss a lower one, above all in a glass. After one round, a harder search put some charge over 0.1 eV lower in r²SCAN in 18 of 70 random defects, by 0.55 eV on average (19% of those formation energies) and up to 1.3. After two, a third round did so in 8 of 50 others, by 0.47 eV on average (23% of those formation energies) and up to 1.0. A state with fewer than two unpaired electrons had our DFT code's light search for lower electronic states, and its standard one lowered none of 180 such states. In 139 defects, VASP's r²SCAN levels on the same structures differed by 0.02 eV on average (0.8% of the first layer's HSE06 gap). In 73 cases drawn at random, a wider search from another seed found a passivated form over 0.1 eV lower in r²SCAN for 21, by up to 3.44 eV (74% of its binding energy). In 69 cases, VASP's r²SCAN binding energy on the same structures differed by 0.03 eV on average (0.5%).", "notes": ["The stack was built round an H atom at this site, so a larger passivant may have less room than one that was there as the insulator grew.", "In each charge the search preferred forms in which the passivant stays as a cap on that atom. One with other bonds can be lower.", "Bare: At a level outside the gap of Si₀.₇₅Ge₀.₂₅, one of the two charges would in time give its carrier to those bands. It stays at the defect here, since this thin cell's gap is wider or its own atoms hold it.", "With the passivant: Other charges were tried only in r²SCAN, which gave none that HSE06 took up. This cell can't show a shallow level.", "With the passivant: The defect may have further levels in its own layer's wider gap, since a charge whose orbital lies in the bands of Si₀.₇₅Ge₀.₂₅ can't be kept on it here."], "conventions": "Edges, levels and orbitals count from each functional's own valence edge of Si₀.₇₅Ge₀.₂₅, where that layer comes nearest to the bare defect. A built-in field makes that edge vary with depth, which moves any energy that changes the charge. A binding energy is what it takes to remove the passivant, and a reaction energy is negative where passivation gives energy off. An energy at an edge or at mid-gap has the Fermi level there in Si₀.₇₅Ge₀.₂₅, and each defect in its lowest held charge. Atoms keep their numbers in the clean stack, added ones follow those, and z runs across the layers. Each near atom is at its periodic image nearest the defect, so a bond may cross the cell's edge. An IAO charge is an atom's charge in our DFT code's intrinsic atomic orbitals.", "band_edges_eV": {"HSE06": {"Si₀.₇₅Ge₀.₂₅": {"valence": 0.0, "conduction": 0.91}, "amorphous SiO₂": {"valence": -3.75, "conduction": 3.73}}, "HISS": {"Si₀.₇₅Ge₀.₂₅": {"valence": 0.0, "conduction": 1.17}, "amorphous SiO₂": {"valence": -4.27, "conduction": 4.28}}, "TASK": {"Si₀.₇₅Ge₀.₂₅": {"valence": 0.0, "conduction": 0.84}, "amorphous SiO₂": {"valence": -3.57, "conduction": 4.93}}, "r²SCAN": {"Si₀.₇₅Ge₀.₂₅": {"valence": 0.0, "conduction": 0.57}, "amorphous SiO₂": {"valence": -3.15, "conduction": 3.22}}, "G₀W₀ from HSE06, in the bulk crystal, on HSE06's scale, with no like correction to the defect's levels": {"known_error": "G₀W₀'s edges aren't shown to be better than the hybrids'. It has no vertex terms or vibrations, its gap of Si is 1.41 eV, or 26% over the 1.12 measured at room temperature, and a start from r²SCAN made seven crystals' gaps 6 to 15% narrower.", "Si₀.₇₅Ge₀.₂₅": {"valence": -0.55, "conduction": 0.63}}}, "binding_energy_eV": {"against a free NH₂ radical": {"with both in charge 0": {"HSE06": 3.7, "HISS": 3.8, "r²SCAN": 3.72}, "at the valence edge": {"HSE06": 3.7, "HISS": 3.8, "r²SCAN": 3.72}, "at mid-gap": {"HSE06": 3.7, "HISS": 3.8, "r²SCAN": 3.72}, "at the conduction edge": {"HSE06": 3.35, "HISS": 3.52, "r²SCAN": 3.49}}}, "reaction_energy_at_mid-gap_eV": {"exchanging atoms with N₂ molecules and H₂ molecules": {"HSE06": -2.22, "HISS": -2.45, "r²SCAN": -2.24}, "from NH₃, giving off 1/2 H₂": {"HSE06": -1.1, "HISS": -1.22, "r²SCAN": -1.25}}, "effect on the gap of Si₀.₇₅Ge₀.₂₅": {"bare, it has a deep level in the gap; with the passivant, it is neutral across the gap": ["HSE06", "HISS", "r²SCAN"]}, "lowest_held_charges_as_the_Fermi_level_rises_through_that_gap": {"bare": {"HSE06": ["0", "−1"], "HISS": ["0", "−1"], "TASK": ["0", "−1"], "r²SCAN": ["0", "−1"]}, "passivated": {"HSE06": ["0"], "HISS": ["0"], "r²SCAN": ["0"]}}, "charge_transition_levels_eV": {"bare": {"+1/0": {"HSE06": -0.21, "HISS": -0.15, "TASK": -0.48, "r²SCAN": -0.28}, "0/−1": {"HSE06": 0.56, "HISS": 0.89, "TASK": 0.33, "r²SCAN": 0.33}}, "passivated": "No deep level was found."}, "agreement_of_the_functionals": {"spread_of_the_binding_energy_at_mid-gap": "0.10 eV, or 3% of HSE06's binding energy", "all_give_the_reaction_with_the_elements_one_sign": true, "all_give_one_effect_on_the_gap": true}, "bare_at_mid-gap_in_HSE06": [{"charge": "0", "net_spin_moment_mu_B": 1, "atoms": [{"atom": "Si100", "bonds_angstrom": {"Si105": 2.298, "Si92": 2.308, "Ge93": 2.385}, "bond_angles_degrees": [100.2, 113.1, 114.7], "iao_charge": -0.05, "iao_charge_in_the_clean_stack": 0.06}], "largest_move_of_a_host_atom_angstrom": {"within 5 Å": 0.05, "beyond": 0.02}, "hirshfeld_spins": {"Si100": 0.57}, "hyperfine_couplings_MHz": [{"atom": "Si100", "isotope": "Si-29", "isotropic": -293.4, "principal_values": [-430.7, -225.6, -224.0]}, {"atom": "Si84", "isotope": "Si-29", "isotropic": -26.8, "principal_values": [-37.5, -21.8, -21.2]}, {"atom": "Si105", "isotope": "Si-29", "isotropic": 18.1, "principal_values": [7.5, 22.1, 24.6]}, {"atom": "Ge103", "isotope": "Ge-73", "isotropic": -15.3, "principal_values": [-20.8, -12.8, -12.3]}], "localised_orbitals": [{"eV": 0.99, "spin": "down", "filling": 0.0, "share_on_the_near_atoms": 0.78, "largest_shares": {"Si100": 0.43}}], "included_correction_for_periodic_images_eV": 0.0}], "passivated_in_HSE06": [{"charge": "0", "net_spin_moment_mu_B": 0, "atoms": [{"atom": "N209", "bonds_angstrom": {"H210": 1.005, "H211": 1.008, "Si100": 1.707}, "bond_angles_degrees": [111.3, 119.5, 121.3], "iao_charge": -0.92}, {"atom": "H210", "bonds_angstrom": {"N209": 1.005}, "iao_charge": 0.3}, {"atom": "H211", "bonds_angstrom": {"N209": 1.008}, "iao_charge": 0.32}, {"atom": "Si100", "bonds_angstrom": {"N209": 1.707, "Si105": 2.293, "Si92": 2.325, "Ge93": 2.424}, "bond_angles_degrees": [99.6, 104.2, 108.8, 110.5, 116.1, 117.4], "iao_charge": 0.45, "iao_charge_in_the_clean_stack": 0.06}], "new_bonds_angstrom": {"Si100–N209": 1.71, "N209–H210": 1.0, "N209–H211": 1.01}, "largest_move_of_a_host_atom_angstrom": {"within 5 Å": 0.11, "beyond": 0.08}, "included_correction_for_periodic_images_eV": 0.0, "near_atoms_angstrom": {"N209": [-0.15, -0.03, 0.15], "H210": [-0.96, 0.41, -0.25], "H211": [0.17, 0.47, 0.96], "Si100": [0.94, -0.86, -0.87], "O107": [-2.03, 1.39, -1.71], "Si105": [2.38, -1.9, 0.58], "Si92": [-0.21, -2.24, -2.34], "O174": [2.93, -0.58, 1.42], "O108": [-0.78, 3.16, -0.63], "Ge93": [2.53, 0.47, -2.13], "O197": [-2.78, 1.81, 0.73], "Si97": [-2.3, 2.57, -0.62], "O172": [1.61, 1.26, 2.93], "O192": [-2.36, 0.42, 2.89], "O190": [-1.94, -3.23, 0.37], "O200": [1.82, -2.92, 1.75], "Si135": [2.62, 0.0, 2.91], "Si89": [-3.04, 0.36, -2.48], "Si99": [-1.21, -3.84, -0.94], "O196": [-3.93, -1.47, 0.32], "Si138": [-3.04, 1.78, 2.31], "O206": [1.91, -1.2, 3.74], "Si127": [1.67, 2.81, 3.4]}}], "hydrogen's_vibrations_in_r²SCAN": {"charge": "0", "stretches_with_only_that_bond's_atoms_moving_per_cm": [{"bond": "N209–H211", "length_angstrom": 1.01, "with_H": {"harmonic": 3568, "anharmonic_fundamental": 3422}, "with_D": {"harmonic": 2607, "anharmonic_fundamental": 2529}}]}, "higher_forms_with_the_passivant": {"charge 0": {"r²SCAN": [{"eV_higher": 0.04, "net_spin_moment_mu_B": 0, "new_bonds_angstrom": {"Si100–N209": 1.71, "N209–H210": 1.01, "N209–H211": 1.01}}]}}, "charges_tried_and_not_held_with_the_passivant": {"r²SCAN": {"+2": "a hole lay in the stack's own filled states, wholly or in part", "+1": "a hole lay in the stack's own filled states, wholly or in part"}}, "run_times": ["r²SCAN relaxation in our DFT code, 5 runs (207 to 208 atoms): 37 to 109 s each on 16 vCPUs (AMD EPYC).", "search of the defect's forms with the learned potential PET-MAD, 3 runs (207 to 210 atoms): 158 to 553 s each on 16 vCPUs (AMD EPYC).", "r²SCAN single point with a search for lower states in our DFT code, 4 runs (207 to 208 atoms): 87 to 319 s each on 16 vCPUs (AMD EPYC).", "r²SCAN rough single points on the proposed forms in our DFT code, 5 runs (207 to 210 atoms): 15 to 108 s each on 16 vCPUs (AMD EPYC, AMD EPYC 9755, Intel Xeon).", "HSE06 relaxation in our DFT code, 4 runs (207 to 208 atoms): 195 to 401 s each on 16 vCPUs (AMD EPYC).", "HSE06 single point with a search for lower states in our DFT code, 2 runs (208 to 210 atoms): 30 to 34 s each on one H100.", "HSE06 single point with a search for lower states in our DFT code, 3 runs (207 atoms): 27 to 33 s each on one H200.", "HISS single point with a search for lower states in our DFT code, 4 runs (207 to 208 atoms): 46 to 58 s each on one H200.", "TASK single point with a search for lower states in our DFT code, 4 runs (207 to 208 atoms): 86 to 239 s each on 16 vCPUs (AMD EPYC).", "r²SCAN relaxation in our DFT code, 10 runs (210 atoms): 13 to 40 s each on one H100.", "relaxations with a learned potential, and not DFT, 2 runs (210 atoms): 6 s each on one shared H100.", "r²SCAN single point with a search for lower states in our DFT code (210 atoms): 11 s on one H100.", "HSE06 relaxation in our DFT code (210 atoms): 16 s on one H100.", "HISS single point with a search for lower states in our DFT code (210 atoms): 45 s on one H100.", "r²SCAN displacements of hydrogen in our DFT code (210 atoms): 341 s on 16 vCPUs (AMD EPYC 9755)."]}